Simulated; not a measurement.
{"film": "amorphous In–Zn oxide (In:Zn = 1:1)", "defect": "one added H", "method": "Plane-wave PAW DFT in VASP 6.6.1, with the potentials In_d, Ga_d_GW, Zn, O and H, at 450 eV, in a periodic amorphous cell of about 72 metal atoms, made self-consistent at the one k-point (¼, ¼, ¼). Each run begins with a rough one in PBEsol, which in a charged cell gives a BRMIX warning, as it starts from neutral atoms. Every run is a single point at a structure that r²SCAN relaxed in our DFT code, in a cell that a learned potential had quenched. A defect's structure is a minimum from a search about one site. It needn't be the lowest there, nor its charge the stable one. The cell has one defect for about 100 O, and a uniform background cancels any charge. Its O are matched to the perfect film's by the least movement, which also names any vacant site, and a distance from the defect is from the nearest of that site and its H. r²SCAN and LAK are meta-GGAs, and HSE06 is a screened hybrid. A quadrupole coupling, as NMR sees it, is C_Q = eQV_zz/h, where V_zz is the largest principal value in size of the electric field gradient at the nucleus, with the atoms at rest and no spin. η is that tensor's asymmetry, from 0 to 1, and near 1 the sign of C_Q means little. Q is 2.85783 for ²H, −25.58 for ¹⁷O, 772 for ¹¹⁵In, 107 for ⁷¹Ga and 122 for ⁶⁷Zn, in mb (Pyykkö, Mol. Phys. 116, 1328, 2018), the last good to 8%. The cores are frozen, so their polarisation is left out. The atoms described are any H, any hydroxyl's O, the nearest metal to any H on metal and, where electrons are trapped, the nearby metal or pair of metals whose spheres gain most s electrons in r²SCAN. Beside an H, those must also match the metals that hold the electrons in our DFT code. If that leaves no O or no metal, the most changed one is added, which is that within 4 Å whose 1s level the defect moves most, up or down. In, Ga and Zn count as bonded to O within 2.65, 2.35 and 2.5 Å, and to H within 2.45, 2.2 and 2.25, and H to O within 1.3.", "film's_making": "The film is modelled by 7 cubic, periodic and stoichiometric cells of 162 atoms, with no surface and no hydrogen of their own. A learned potential cooled each from a melt, at 10 K/ps from 1,900 to 700 K, at no pressure. 5 more of this film's cells were dropped for beginning to crystallise. r²SCAN relaxed the cells to zero pressure, though a cube keeps a shear stress of about 1 GPa, and aged them: it put a vacancy (neutral, and +2) or a proton at each O, or a hydride beside each metal atom, relaxed, undid that and relaxed again, and kept any form that was over 0.04 eV lower with no O–O or metal–metal bond. A wider search can still find lower ones. A sputtered or ALD film isn't made so, and its structure may differ.", "known_errors": "Against PySCF's r²SCAN with all electrons in 11 small molecules, the gradients at In, Ga and Zn were on average 10 to 12% too small with the usual potentials, and 2 to 4% with semicore ones, which free the next s and p shells. With either they were about 4% too small at O, and 3% too large at H. In four cells of amorphous InGaZnO₄, semicore potentials raised In's by 10%, Ga's by 9% and Zn's by 4%. No value here is corrected for that. In five defects' cells with the usual potentials, a cutoff of 600 eV or four k-points moved an element's in r²SCAN by under 1% on average. No larger cell was tried, and no second code has repeated a film.", "lab_check": "Against seven measured couplings of Zn, Ga and O in crystalline oxides and hydroxides, r²SCAN's median miss was 20%, which misses our bar of 15%, LAK's 20% and HSE06's 18%. r²SCAN's were 20 to 26% too small at three Ga, 43% at the one Zn, and up to 17% too large at three O. With semicore potentials, which we tried afterwards, its median miss was 18%. We found none at In or H, or in a film.", "series": "Quadrupole couplings: added H atoms in amorphous In–Zn oxide (In:Zn = 1:1)", "cell": {"name": "cell 1, site 74", "atoms_with_no_defect": "In36 Zn36 O90", "side_Å": 12.82, "film's_density_g/cm³": 6.32}, "charge": "−1", "hydrogen_is": "H on metal", "atoms_within_4_Å_of_the_defect_or_described_below,_by_their_numbers_in_this_cell,_xyz_in_Å": "H 162: 0.00 0.00 0.00; In 23: -1.08 1.45 0.02; Zn 37: 1.41 -0.08 -1.81; Zn 36: 1.98 -1.33 1.02; O 82: 1.76 -1.73 -0.90; O 101: 0.45 2.43 1.15; Zn 71: 0.43 1.01 2.51; O 143: 0.80 -0.91 2.47; O 79: -0.31 0.32 -2.81; O 125: 1.96 1.73 -1.21; O 75: -2.79 0.60 -0.78; O 74: -1.32 -2.67 0.53; O 107: -1.71 0.33 2.49; In 20: 0.10 -3.00 -1.05; In 10: -1.31 -1.79 2.36; O 92: -1.49 -2.19 -2.19; O 145: -0.90 3.00 -1.53; In 35: 2.94 1.81 0.59; In 24: -2.42 -0.31 -2.63; O 156: 3.72 -0.37 0.46; Zn 61: -2.87 -2.49 -0.66; O 133: -2.60 2.87 0.74", "about_this_form": ["This form came from a search for H on metal, which usually isn't the lowest at this charge: in r²SCAN a hydroxyl beside a metal–metal bond is often lower."], "nuclei": [{"nucleus": "²H of atom 162", "is": "an H on metal", "neighbours_(and_how_many_O_each_metal_has)": "In at 1.81 Å (4 O); nearest O at 2.62 and 2.73 Å", "C_Q_MHz": {"r²SCAN": 0.045, "LAK": 0.047, "HSE06": 0.046}, "η": {"r²SCAN": 0.12, "LAK": 0.12, "HSE06": 0.13}}, {"nucleus": "¹⁷O of atom 101", "is": "the most changed O within 4 Å", "neighbours_(and_how_many_O_each_metal_has)": "Zn at 1.95 Å (4 O), Zn at 1.96 Å (5 O), In at 2.14 Å (4 O), In at 2.62 Å (6 O)", "from_the_defect_Å": 2.73, "in_the_perfect_film": "Zn at 1.96 Å (5 O), In at 2.02 Å (4 O), Zn at 2.03 Å (4 O)", "moved_from_there_Å": 0.18, "in_the_perfect_film_in_r²SCAN": {"C_Q_MHz": 2.92, "η": 0.93}, "C_Q_MHz": {"r²SCAN": -1.4, "LAK": -1.38, "HSE06": -1.42}, "η": {"r²SCAN": 0.49, "LAK": 0.44, "HSE06": 0.57}}, {"nucleus": "¹¹⁵In of atom 23", "is": "the nearest metal to an H on metal", "neighbours": "O at 2.07, 2.14, 2.20 and 2.21 Å; H at 1.81 Å; nearest metal Zn at 2.94 Å", "from_the_defect_Å": 1.81, "in_the_perfect_film": "O at 1.99, 2.02, 2.11 and 2.21 Å; nearest metal Zn at 2.98 Å", "moved_from_there_Å": 0.22, "in_the_perfect_film_in_r²SCAN": {"C_Q_MHz": -440, "η": 0.19}, "C_Q_MHz": {"r²SCAN": 416, "LAK": 413, "HSE06": 435}, "η": {"r²SCAN": 0.28, "LAK": 0.28, "HSE06": 0.28}}], "other_atoms_within_4_Å": {"columns": "the atom (and its neighbours), its distance from the defect in Å, C_Q in MHz in the perfect film in r²SCAN, the same here in r²SCAN, LAK and HSE06, and η here in r²SCAN", "rows": ["Zn 37 (4 O) 2.29 -21.1 -21.1 -21.4 -21.7 0.71", "Zn 36 (4 O) 2.59 18.5 -20.1 -20.5 -21.1 0.76", "O 82 (In2Zn2, was InZn2) 2.62 3.89 1.81 1.67 1.93 0.14", "Zn 71 (5 O) 2.74 21.7 20.7 21.3 21.4 0.76", "O 143 (In2Zn2) 2.75 1.22 -1.57 -1.48 -1.63 0.61", "O 79 (In2Zn2) 2.84 -2.25 -2.44 -2.38 -2.49 0.78", "O 125 (In3Zn) 2.88 -2.46 -2.33 -2.12 -2.50 0.88", "O 75 (In2Zn) 2.96 -3.46 2.61 2.31 2.82 0.37", "O 74 (In2Zn) 3.03 4.34 4.60 4.23 4.82 0.64", "O 107 (In2Zn2) 3.04 -1.41 -1.31 -1.26 -1.44 0.26", "In 20 (6 O) 3.18 -69 -116 -116 -124 0.53", "In 10 (5 O) 3.24 -180 -166 -164 -174 0.72", "O 92 (In2Zn2) 3.44 2.80 2.86 2.70 2.99 0.46", "O 145 (In4) 3.49 -0.88 1.00 1.00 1.02 0.94", "In 35 (6 O, was 5 O) 3.50 -284 -301 -300 -319 0.10", "In 24 (6 O) 3.58 123 119 118 126 0.56", "O 156 (In3Zn) 3.76 3.95 3.93 3.61 4.18 0.63", "Zn 61 (4 O) 3.86 38.3 38.8 39.4 39.0 0.27", "O 133 (In2Zn2) 3.94 -0.95 -1.25 -1.16 -1.34 0.13"]}, "run_times": ["r²SCAN ground state, with core levels and field gradients, in VASP, 2 runs (162 to 163 atoms): 546 to 812 s each on 16 vCPUs (AMD EPYC, Intel Xeon).", "LAK ground state, with core levels and field gradients, in VASP (163 atoms): 655 s on 16 vCPUs (Intel Xeon).", "HSE06 ground state, with core levels and field gradients, in VASP (163 atoms): 2,346 s on 16 vCPUs (AMD EPYC)."]}